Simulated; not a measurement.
{"formula": "VMnRuIr", "space_group": "F-43m", "property": "magnetic moments under pressure", "method": {"name": "r²SCAN, from cells of slightly less and more volume with the shape and atoms relaxed, at 0 K", "program": "dft", "known_error": "In our tests of r²SCAN on three strongly magnetic metals, the net moment's fall with pressure was within 12% of the measured one in two of them, but three times too small in YFe₂, and in 29 crystals whose d ln m/d ln V was 1 or more, another meta-GGA found no magnetic order in half, and typically differed by a factor of two in the rest."}, "notes": ["The values leave out spin–orbit coupling.", "The remaining notes are on the crystal's structure and ground state.", "A non-collinear magnetic order, of which none was calculated, may be lower.", "r²SCAN can give a metal moments that are too large, or that the real one lacks, and can choose the wrong order."], "caution": "The crystal's structure or ground state is in some doubt; see the notes after the results.", "values": {"log_moment_slope_with_log_volume": 0.51, "hydrostatic_bulk_modulus_GPa": 245}, "structure": {"cell": {"a": 6.025}, "sites": [["V", "4a", 0, 0, 0], ["Mn", "4b", 0.5, 0.5, 0.5], ["Ru", "4c", 0.25, 0.25, 0.25], ["Ir", "4d", 0.75, 0.75, 0.75]], "relaxed_in": "r²SCAN", "starting_structure": "a calculated one from the Alexandria database"}, "ground_state": {"method": "r²SCAN", "program": "dft", "energy_above_hull_meV_per_atom": 8, "magnetic_order": "antiferromagnetic", "kind_of_order_is_decided_in_this_method": false}, "notes_on_the_results": {"notes": ["With 2% less and more volume (steps of 0.02 in ln V), and the shape and atoms relaxed, in the same magnetic order, the pressure changes by +5.13 and −4.68 GPa, which is a bulk modulus of 245 GPa.", "The integral of the spin density's size, which is 1.22 μB per atom, changes by −1.02% when squeezed and by +1.03% when stretched, so d ln m/d ln V is 0.51.", "The remaining notes are on the crystal's structure and ground state.", "The magnetic order is undecided, since the lowest states are too close to rank with confidence.", "In its magnetic order, a distortion shifts atoms by up to 0.02 Å, which is averaged out in the structure that is given."]}, "run_times": {"this_property": ["r²SCAN relaxation in a fixed cell, 5 runs (16 atoms, 432 k-points, spin-polarised): from 20 s (1 step) to 2.0 min (4 steps) on 16 vCPUs, summing to 5.3 min."]}}